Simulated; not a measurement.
{"film": "HfSi", "face": "HfSi(210)", "precursor": "Hf(CH3O)(MeCp)2(CH3)", "co_reactants": ["SiH4"], "abbreviations": {"MeCpH": "1-methylcyclopentadiene, C6H8", "MeCp": "methylcyclopentadienyl, C6H7"}, "about": "A calculated cycle of thermal atomic layer deposition (ALD), in growth on one face of the film itself, so it says nothing of nucleation on another material. Its values are calculated, and use a measurement only where they say so. The precursor and the process may never have been tried, and volatility wasn't calculated. * marks an adsorbed species, (g) a gas and (s) a solid. Formulas show which atoms are joined, and no multiple bonds.", "caveat": "In rev-vdW-DF2's tests of this slab with Cl, CO and an adatom, a finer k-mesh than the energies' moved an energy of adsorption by up to 0.004 eV (0.2%), a wider cell (where the site was the same) by 0.009 eV (0.5%), and more held layers by 0.07 eV (4.1%), where the percentages are of those energies' mean size.", "series": ["Thermal ALD on HfSi(210) with SiH4, in which the metal's precursor changes", "Thermal ALD on HfSi(210) from Hf(CH3O)(MeCp)2(CH3), in which the co-reactant changes", "Thermal ALD from Hf(CH3O)(MeCp)2(CH3) and SiH4, in which the film or its face changes"], "conditions": "Hf(CH3O)(MeCp)2(CH3) at 10 Pa for 2 s, then SiH4 at 100 Pa for 10 s, each followed by 5 s in vacuum.", "method": {"slab": "The slab was cut from the crystal at rev-vdW-DF2's lattice (a = 6.878, b = 3.778, c = 5.234 Å), and is 6.0 Å thick, with its lowest 42% of atoms held and Si outermost. In rev-vdW-DF2 it had the lowest surface energy of 39 endings of 9 low-index faces that aren't polar, each in its smallest cell, at chemical potentials midway between those of the film's equilibria with its two neighbouring solids.", "dft": "Plane-wave PAW DFT in our DFT code. Each adsorbed fragment and each step was calculated alone on a slab about 11 to 14 Å wide. Learned potentials proposed poses and paths, and rev-vdW-DF2 gave the structures and the adsorbates' harmonic vibrations. r²SCAN+rVV10, optB88-vdW and RPBE are single points on those. optB88-vdW is close kin to rev-vdW-DF2, so their agreement shows little. RPBE has no dispersion, and can leave a molecule unbound on those structures, which acts as a false barrier to its landing, so its kinetics means little for bulky precursors.", "network": "The steps were listed by rule: the loss of each ligand, the scissions of small fragments, chosen transfers of H and of ligands, and the ways to volatile products. A step outside that list may be faster. A metal complex or silane that any of our cycles doses is taken only in the pose in which it lands, even where a step makes it on the face. Some have a form that is lower by 0.2 to about 2 eV, so such a step can be far too slow. A larger ligand breaks down only by the one or two routes that a rough search with the learned potential PET-MAD found easiest, and takes H in one order. That choice matters: for one Ru precursor, adding other cycles' carbon fragments cut the growth 7 to 600 times, and the precursor's own deposition thousands of times.", "rates": "Harmonic transition-state theory, on the adsorbates' own modes less a saddle's lowest, with those under 50 cm⁻¹ raised to that, and ideal gases with their full entropy. There's no tunnelling, and equivalent paths count once. Diffusion and a molecule's landing in its adsorbed state are assumed to have no barrier. An atom joins or leaves a solid, with no barrier, as a bare adatom. On a flat face a lone one usually lies well above the solid, so the last ligand may leave more easily at a real step or island. A metal atom can also do so with one of the face's O, as at a kink, and in a further run with one halogen. Either can give etching, which may or may not be real. Where DFT's layers of a compound film's own elements, or of Al or Zn, gather into islands, atoms also pass straight between those and the solids, which can speed etching as well as growth, though a step's values are a lone adatom's. Other atoms first have to leave theirs.", "simulation": "Our own mean-field rate equations, with 15 sites a nm² and nothing fitted to measurements, ran from the clean face for up to 100 cycles. Residues can go on building up for thousands, so even a growth that isn't marked as still changing may later fall, or stop. By-products never return, one with a metal, Si or B but no C or H leaves no faster than its vapour pressure in that functional allows (where it isn't also a reactant, and the calculated solids and 100 Pa of O2 can make it up; RPBE's is often many powers of ten above the others', and can give false etching), and the face keeps its structure. In a cycle, residues stay on top and block the face, and a solid that their chemical potentials favour is only noted. The precursor was also run by itself, on the steps that all its cycles on this face share, and once more with its metal's carbides, nitrides, oxides and phosphides free to grow and one atomic layer of the film within reach. Any carbon of its own can also become graphite, with no barrier, in a third such run, and in no other. In those three its own O, and its N except on a nitride, are crowded as its other fragments are. No other solid has a surface of its own, so the model can miss the growth of an oxide that ends a real window. The cycles ended sooner only where they repeated exactly, or were very slow to integrate. Any others are marked as still changing if their deposit varied by over 5% plus 0.005 atoms a nm² in the last 30, unless they swing. A swing's mean can depend on the time steps. The metal and each calculated compound of the film's two elements can grow, with no barrier to nucleation or to mixing, though a bare metal atom reaches a compound only through its pure solid, and one atomic layer of the earlier film can react in each cycle, or in the whole of a reactant's run by itself. Many windows rest on that depth. Si or B that nothing takes up stays adsorbed, so its dose limits itself by assumption. Bare foreign adatoms that are under 1e-20 a site name no solid, unless the face also holds islands of them, or bare carbon chains.", "crowding": "A fragment's binding weakens as in DFT's layers of it, or of one with the same two or more atoms other than H, and steeply beyond the densest, which a small cell can make too sharp for a large ligand. Any other, and NH3, is raised by the layer's spreading pressure times its van der Waals footprint, and if it's volatile by at most its binding. Any attraction in DFT's layers is left out, unless single atoms gather into islands. A gas with a calculated vapour pressure counts as volatile above 1e-4 Pa, a sharp switch that can itself start or stop the growth. Only this cycle's own layers lend their curves, so another cycle on this face may crowd the same fragment differently. A molecule that may lie on top of the layer takes almost no room, so one that evaporates slowly can pile up past a layer. A metal complex's saddle is raised as its reactants are, and any other by the mean of its two sides. There are no hydrogen bonds between unlike species, so NH3 and H2O are hindered too much. In 5678 of our rev-vdW-DF2 calculations of a fragment or a saddle in a layer of another, made after this rule was chosen, the mean rise was 0.52 eV, and 0.80 eV by this rule, whose mean error was 0.50 eV (77% of the rises' mean size). 40% of those layers were of O, CO, Cl or F, and 75% on pure metals. A full layer can jam, since a step's products need their whole size in it, which can give a false lack of growth. Growth can be very sensitive to those sizes: making one residue 7% smaller cut one cycle's a hundredfold, and giving fragments that differ only in H their own sizes, in place of one, moved some onsets by over 200 K, in several functionals alike. The model also assumes that H crowds only H, that bare metal atoms crowd only each other, that a co-reactant's own O, N, halogen, Si, B, Al or Zn species crowd only each other (but for O beside a halide or oxide precursor), and that all the rest crowd each other. In DFT's layers those groups do crowd each other. The assumption stands in for a real layer's defects and for reactions on top of it, so the groups' amounts can add up to more than a real face holds. One further run has a single group. Where a layer was calculated in two cells, and its lone fragment binds more strongly in the wider one than in the narrower, that gain is left out, as is any smaller repulsion."}, "checks_against_measurements": ["This model missed our pass mark against published processes (70% of each outcome right, and temperatures within 50 K, better than guessing their median and 75% in order). So did an earlier version, whose cases guided its changes. It ran at its own doses, on flat faces, and is fitted to no case, but wasn't built blind to any. Growth counted, self-limited or not, at any temperature that the paper tried, unless one foreign solid stayed favoured. The figures are rev-vdW-DF2's. Its new cases are too few for a pass. Of 6 processes that grew the metal, it grew it in 3, but all of those are just old cases with one more dose. In 6 that grew an oxide or a nitride, it grew no metal, but nothing else either. For 7 precursors, its temperatures of decomposition were a mean 219 K from the published ones (42% of the absolute temperature; +162 K with its sign), or 120 K (23%; +40 K) if their carbon can become graphite, against 85 K for guessing their median. Many of the published ones are only upper bounds, and one is disputed. On the old cases, which are no test of the changes, it grew the metal in 19 of the 24 that did (RPBE in 4, and rev-vdW-DF2 in 2 if every adsorbate crowds every other), and wrongly in 3 of the 11 that didn't. It was off by 78 K (16%; +58 K) in 18 lowest reported temperatures of growth, against 47 K for guessing, and by 267 K (50%; +255 K) in 8 of decomposition, or 126 K (24%; +37 K) with graphite, against 86 K. Temperatures outside 50 to 650 °C count as those ends, and without graphite 9 of the 15 precursors didn't decompose below 650 °C. Most of the processes that grew the metal burn the ligands of Ru, Rh or Ir, and none confirms the model's growth from a chloride, or of a silicide or an aluminide.", "The model also missed our pass mark on published processes for Co, Cu, Ni, Pt, W and four nitrides, with no silicide or aluminide among them. They were listed beforehand, but the model was then changed after runs on closely related cycles, and a few weren't calculated. In rev-vdW-DF2 it grew the metal in 13 of 15 that did (7 if every adsorbate crowds every other, and 4 in RPBE), though two of those were only a Cu precursor's own decomposition. The count stayed at 13 until more of nitrogen's steps were added, which made it 14, but that came after these results had been seen, so the gain is no test. It grew the metal in just 2 of 12 more that had been set aside as poorer tests. It grew a conducting nitride in 2 of 10 that did, and only from 450 °C. Of 28 that gave an oxide, another nitride or nothing, it wrongly grew the conductor in 11 (4 with that crowding), and nothing in 14. With O₂ or O₃ as the only co-reactant, all 12 processes of Co, Cu, Ni and W really gave oxides, but it gave the metal in 7. It was off by a mean 122 K (23% of the absolute temperature; +89 K with its sign) in 11 lowest reported temperatures of growth, most of all on the nitrides, against 79 K for guessing their median. In 11 temperatures of decomposition, many only bounds and none on Cu or Ni, it was off by 264 K (51%; +264 K), or 135 K (26%; +84 K) with graphite, against 66 K. Those figures count as 650 °C the 2 that didn't grow below that, and the 7 that didn't decompose (1 with graphite).", "Against the tabulated enthalpies of 26 whole reactions of 12 precursors (halides, carbonyls and RuO₄), for each molecule of precursor, the mean absolute error was 1.57 eV (47% of the mean size) in rev-vdW-DF2, 1.59 (47%) in r²SCAN+rVV10, 1.94 (57%) in optB88-vdW and 1.76 (52%) in RPBE. Every one was too far uphill in every method, so the methods' spread doesn't show this error. VASP repeated three of them in all but RPBE, and was a further 0.05 to 0.36 eV uphill (2% to 13% of the error). In rev-vdW-DF2, 93 differences between them of over 0.3 eV (5.1 on average) were 15% off, and 95% had the right sign. So rev-vdW-DF2 missed our pass mark (0.5 eV and 15%). For 3 that burn two precursors' ligands, the mean absolute error was 5.53 eV (8.9% of the mean size) in rev-vdW-DF2, 4.46 (7.1%) in r²SCAN+rVV10, 5.67 (9.1%) in optB88-vdW and 4.88 (7.8%) in RPBE. So rev-vdW-DF2 missed our pass mark (the same).", "Against 15 barriers of small molecules on Ru, Rh, Ir and NiAl, derived from measurements (three are those of functionals that match molecular beams, one of them RPBE), the mean absolute error was 0.41 eV (46% of the mean size) in rev-vdW-DF2, 0.50 (55%) in r²SCAN+rVV10, 0.35 (39%) in optB88-vdW and 0.16 (18%) in RPBE. On average rev-vdW-DF2 put the 7 from the gas 0.56 eV (77%) too low, the 5 splittings on the surface 0.29 eV (31%) too low and the 3 recombinations 0.28 eV (22%) too high. In rev-vdW-DF2, 29 differences between them of over 0.2 eV (0.87 on average) were 58% off, and 86% had the right sign. So rev-vdW-DF2 missed our pass mark (0.2 eV and 25%, with differences under 50% off and 85% right in sign). RPBE met it. Trends between faces are barely tested. No measured case had a halogen, a precursor or a large ligand, or was on Mo or a silicide.", "Against 9 binding energies of H, O and small molecules on Ru, Rh and Ir, derived from measurements, the mean absolute error was 0.33 eV (29% of the mean size) in rev-vdW-DF2, 0.49 (43%) in r²SCAN+rVV10, 0.33 (29%) in optB88-vdW and 0.29 (25%) in RPBE. In rev-vdW-DF2, all of them were too strong. RPBE's error is mostly that of NH₃ and two alkanes, which it binds too weakly or not at all. In rev-vdW-DF2, 7 differences between them of over 0.2 eV (0.61 on average) were 25% off, and 100% had the right sign. So rev-vdW-DF2 missed our pass mark (0.2 eV and 25%, with differences under 50% off and 85% right in sign). Trends between faces are barely tested. No measured case had a halogen, a precursor or a large ligand, or was on Mo or a compound."], "this_network": {"fragments": 99, "steps": {"with a saddle": 148, "with an estimated top": 3}, "layers": 15}, "how_steps_are_given": "Each functional's list is the reaction energy and the barrier (electronic, in eV), and log10 of the rate constant per second at 200, 300 and 400 °C. All are for the bare face, and count from reactants that lie apart, so crowding changes them. A rate is the constant times each reactant's coverage, and a landing's is for one site at its dose's pressure. The bonds and the prefactor are rev-vdW-DF2's, and the prefactor goes with the electronic barrier at 300 °C. The lists of fastest steps rank only scissions, chosen transfers and desorption, and not additions or most other reverse steps, which may be faster.", "cycle": {"simulation": "rev-vdW-DF2's at 400 °C", "outcome": "no growth of HfSi, with solid SiC favoured", "route": "A closed route for one unit of film, which doesn't run at any useful rate. It's pieced together from the commonest steps in any of that simulation's cycles, with a preference for taking up a co-reactant and for ordinary by-products.", "net": {"reaction": "Hf(CH3O)(MeCp)2(CH3)(g) + SiH4(g) → HfSi(s) + 2 cyclo[C(CH2)CHCHCHCH](g) + HCHO(g) + 3 H2(g) + CH4(g)", "electronic energy, and free energy at 200, 300 and 400 °C with each gas at 1 bar, in eV": {"rev-vdW-DF2": [4.9, 1.21, 0.55, -0.11], "r²SCAN+rVV10": [5.55, 1.86, 1.19, 0.53], "optB88-vdW": [5.13, 1.44, 0.78, 0.11], "RPBE": [3.99, 0.3, -0.36, -1.03]}, "agreement": "The functionals disagree on the sign at 300 °C, where they differ by up to 1.55 eV, or 215% of its mean size."}, "doses": [{"dose": "Hf(CH3O)(MeCp)2(CH3)", "sum": "Hf(CH3O)(MeCp)2(CH3)(g) + Si* → HfSi(s) + 2 cyclo[C(CH2)CHCHCHCH](g) + HCHO(g) + H2(g) + CH4(g)", "steps": [{"step": "Hf(CH3O)(MeCp)2(CH3)(g) → Hf(CH3O)(MeCp)2(CH3)*", "rev-vdW-DF2": [-1.9, 0.0, 3.6, 3.6, 3.5], "r²SCAN+rVV10": [-2.08, 0.0, 3.6, 3.6, 3.5], "optB88-vdW": [-2.05, 0.0, 3.6, 3.6, 3.5], "RPBE": [0.29, 0.29, -8.7, -8.0, -7.4]}, {"step": "Hf(CH3O)(MeCp)2(CH3)* → Hf(CH3O)(MeCp)(CH3)* + (MeCp)*", "note": "Its top is the highest of several saddles.", "rev-vdW-DF2": [-1.18, 0.99, 5.1, 6.8, 7.9], "r²SCAN+rVV10": [-1.12, 1.06, 4.3, 6.1, 7.4], "optB88-vdW": [-1.06, 0.94, 5.5, 7.1, 8.3], "RPBE": [-1.05, 1.01, 4.9, 6.6, 7.8], "bonds_at_the_saddle": "Hf–C 3.22 Å", "log10_prefactor": 15.5}, {"step": "Hf(CH3O)(MeCp)(CH3)* → Hf(CH3O)(MeCp)* + CH3*", "rev-vdW-DF2": [0.54, 0.9, 3.5, 5.1, 6.3], "r²SCAN+rVV10": [0.62, 1.02, 2.2, 4.1, 5.4], "optB88-vdW": [0.64, 0.94, 3.1, 4.8, 6.0], "RPBE": [0.54, 0.98, 2.6, 4.4, 5.7], "bonds_at_the_saddle": "Hf–C 3.27 Å", "log10_prefactor": 13.1}, {"step": "Hf(CH3O)(MeCp)* → Hf(MeCp)* + CH3O*", "rev-vdW-DF2": [1.05, 1.7, -4.9, -1.7, 0.6], "r²SCAN+rVV10": [1.22, 1.9, -6.9, -3.4, -0.9], "optB88-vdW": [1.05, 1.68, -4.6, -1.4, 0.8], "RPBE": [0.77, 1.55, -3.2, -0.3, 1.7], "bonds_at_the_saddle": "Hf–O 4.12 Å", "log10_prefactor": 13.3}, {"step": "Hf(MeCp)* → Hf(cyclo[C(CH2)CHCHCHCH])* + H*", "rev-vdW-DF2": [0.05, 0.71, 6.0, 7.0, 7.8], "r²SCAN+rVV10": [-0.01, 0.73, 5.8, 6.9, 7.6], "optB88-vdW": [0.08, 0.77, 5.4, 6.5, 7.4], "RPBE": [0.21, 0.97, 3.2, 4.7, 5.8], "bonds_at_the_saddle": "C–H 1.64 Å", "log10_prefactor": 13.3}, {"step": "Hf(cyclo[C(CH2)CHCHCHCH])* → Hf* + cyclo[C(CH2)CHCHCHCH]*", "rev-vdW-DF2": [1.7, 2.76, -16.0, -11.0, -7.4], "r²SCAN+rVV10": [2.1, 3.17, -20.4, -14.5, -10.4], "optB88-vdW": [1.71, 2.7, -15.4, -10.4, -6.9], "RPBE": [2.04, 3.02, -18.8, -13.2, -9.3], "bonds_at_the_saddle": "Hf–C 3.55 Å", "log10_prefactor": 13.3}, {"step": "(MeCp)* → cyclo[C(CH2)CHCHCHCH]* + H*", "rev-vdW-DF2": [0.27, 1.03, 2.9, 4.5, 5.7], "r²SCAN+rVV10": [0.28, 1.1, 2.1, 3.9, 5.1], "optB88-vdW": [0.34, 1.11, 2.0, 3.8, 5.1], "RPBE": [0.5, 1.3, 0.0, 2.2, 3.7], "bonds_at_the_saddle": "C–H 1.70 Å", "log10_prefactor": 13.6}, {"step": "cyclo[C(CH2)CHCHCHCH]* → cyclo[C(CH2)CHCHCHCH](g)", "times": "2", "rev-vdW-DF2": [2.49, 2.49, -7.2, -2.7, 0.4], "r²SCAN+rVV10": [2.63, 2.63, -8.7, -4.0, -0.7], "optB88-vdW": [2.45, 2.45, -6.8, -2.4, 0.7], "RPBE": [1.21, 1.21, 6.4, 8.5, 10.0], "log10_prefactor": 19.2}, {"step": "CH3O* → HCHO* + H*", "rev-vdW-DF2": [0.56, 1.4, -1.4, 0.8, 2.5], "r²SCAN+rVV10": [0.54, 1.48, -2.3, 0.1, 1.9], "optB88-vdW": [0.67, 1.49, -2.4, 0.0, 1.8], "RPBE": [0.94, 1.83, -6.1, -3.0, -0.8], "bonds_at_the_saddle": "C–H 1.71 Å", "log10_prefactor": 13.1}, {"step": "HCHO* → HCHO(g)", "rev-vdW-DF2": [1.9, 1.9, -2.4, 1.0, 3.3], "r²SCAN+rVV10": [2.08, 2.08, -4.3, -0.6, 2.0], "optB88-vdW": [1.89, 1.89, -2.3, 1.1, 3.4], "RPBE": [1.2, 1.2, 5.1, 7.2, 8.6], "log10_prefactor": 17.7}, {"step": "CH3* + H* → CH4*", "rev-vdW-DF2": [-0.56, 0.55, 8.2, 9.2, 10.0], "r²SCAN+rVV10": [-0.59, 0.57, 8.0, 9.0, 9.8], "optB88-vdW": [-0.64, 0.49, 8.8, 9.7, 10.4], "RPBE": [-0.9, 0.29, 10.9, 11.5, 11.9], "bonds_at_the_saddle": "C–H 1.72 Å", "log10_prefactor": 14.1}, {"step": "CH4* → CH4(g)", "rev-vdW-DF2": [0.3, 0.3, 11.5, 11.9, 12.1], "r²SCAN+rVV10": [0.36, 0.36, 10.8, 11.3, 11.6], "optB88-vdW": [0.32, 0.32, 11.3, 11.7, 12.0], "RPBE": [-0.07, 0.0, 13.0, 13.1, 13.1], "log10_prefactor": 14.5}, {"step": "2 H* → H2*", "rev-vdW-DF2": [0.09, 0.67, 6.5, 7.7, 8.6], "r²SCAN+rVV10": [0.1, 0.71, 6.1, 7.4, 8.3], "optB88-vdW": [0.05, 0.66, 6.6, 7.8, 8.6], "RPBE": [-0.03, 0.62, 7.1, 8.2, 9.0], "bonds_at_the_saddle": "H–H 1.29 Å", "log10_prefactor": 13.6}, {"step": "H2* → H2(g)", "rev-vdW-DF2": [0.38, 0.38, 11.0, 11.6, 11.9], "r²SCAN+rVV10": [0.44, 0.44, 10.4, 11.1, 11.5], "optB88-vdW": [0.37, 0.37, 11.2, 11.7, 12.1], "RPBE": [0.18, 0.18, 13.0, 13.1, 13.1], "log10_prefactor": 14.9}, {"step": "Hf* → Hf(s)", "reaction_energy_eV": {"rev-vdW-DF2": -1.46, "r²SCAN+rVV10": -1.71, "optB88-vdW": -1.49, "RPBE": -1.51}}, {"step": "Hf(s) + Si* → HfSi(s)", "reaction_energy_eV": {"rev-vdW-DF2": -1.74, "r²SCAN+rVV10": -1.95, "optB88-vdW": -1.7, "RPBE": -1.73}}]}, {"dose": "SiH4", "sum": "SiH4(g) → 2 H2(g) + Si*", "steps": [{"step": "SiH4(g) → SiH4*", "rev-vdW-DF2": [-1.21, 0.0, 5.2, 5.1, 5.1], "r²SCAN+rVV10": [-1.31, 0.0, 5.2, 5.1, 5.1], "optB88-vdW": [-1.14, 0.0, 5.2, 5.1, 5.1], "RPBE": [-0.58, 0.0, 5.2, 5.1, 5.1]}, {"step": "SiH4* → SiH3* + H*", "rev-vdW-DF2": [-0.03, 0.19, 11.7, 11.9, 12.2], "r²SCAN+rVV10": [-0.05, 0.22, 11.4, 11.7, 12.0], "optB88-vdW": [0.04, 0.22, 11.4, 11.8, 12.0], "RPBE": [0.07, 0.23, 11.3, 11.7, 11.9], "bonds_at_the_saddle": "Si–H 1.89 Å", "log10_prefactor": 13.7}, {"step": "SiH3* → SiH2* + H*", "rev-vdW-DF2": [0.03, 0.23, 11.2, 11.6, 11.8], "r²SCAN+rVV10": [0.08, 0.27, 10.9, 11.3, 11.6], "optB88-vdW": [0.03, 0.26, 10.9, 11.3, 11.6], "RPBE": [0.07, 0.25, 11.0, 11.4, 11.6], "bonds_at_the_saddle": "Si–H 1.98 Å", "log10_prefactor": 13.6}, {"step": "SiH2* → SiH* + H*", "rev-vdW-DF2": [0.29, 0.57, 7.9, 8.9, 9.6], "r²SCAN+rVV10": [0.37, 0.62, 7.4, 8.5, 9.2], "optB88-vdW": [0.31, 0.6, 7.6, 8.6, 9.3], "RPBE": [0.38, 0.58, 7.8, 8.8, 9.5], "bonds_at_the_saddle": "Si–H 2.15 Å", "log10_prefactor": 13.9}, {"step": "SiH* → Si* + H*", "rev-vdW-DF2": [-0.11, 0.29, 10.8, 11.2, 11.5], "r²SCAN+rVV10": [-0.16, 0.29, 10.7, 11.1, 11.5], "optB88-vdW": [-0.02, 0.39, 9.7, 10.3, 10.8], "RPBE": [-0.07, 0.35, 10.1, 10.7, 11.1], "bonds_at_the_saddle": "Si–H 1.92 Å", "log10_prefactor": 13.7}, {"step": "2 H* → H2*", "times": "2", "values": "as above"}, {"step": "H2* → H2(g)", "times": "2", "values": "as above"}]}]}, "competing_reactions": {"fastest_steps_of_each_reactant_and_ligand": {"Hf(CH3O)(MeCp)2(CH3)*": [{"step": "Hf(CH3O)(MeCp)2(CH3)* → Hf(MeCp)2(CH3)* + CH3O*", "note": "Its top is the highest of several saddles.", "rev-vdW-DF2": [-0.1, 0.37, 8.8, 9.4, 9.9], "r²SCAN+rVV10": [0.01, 0.38, 8.6, 9.3, 9.7], "optB88-vdW": [0.05, 0.38, 8.6, 9.3, 9.8], "RPBE": [0.04, 0.44, 7.9, 8.7, 9.3], "bonds_at_the_saddle": "Hf–O 3.04 Å", "log10_prefactor": 12.6}, {"step": "Hf(CH3O)(MeCp)2(CH3)* → Hf(CH3O)(MeCp)2* + CH3*", "rev-vdW-DF2": [-0.28, 0.63, 6.4, 7.6, 8.4], "r²SCAN+rVV10": [-0.27, 0.65, 6.3, 7.5, 8.3], "optB88-vdW": [-0.16, 0.63, 6.5, 7.6, 8.5], "RPBE": [-0.06, 0.69, 5.8, 7.1, 8.0], "bonds_at_the_saddle": "Hf–C 2.87 Å", "log10_prefactor": 13.2}, {"step": "Hf(CH3O)(MeCp)2(CH3)* → Hf(CH3O)(MeCp)(CH3)* + (MeCp)*", "values": "as above"}, {"step": "Hf(CH3O)(MeCp)2(CH3)* → Hf(CH3O)(MeCp)2(CH3)(g)", "rev-vdW-DF2": [1.9, 1.9, 2.0, 5.3, 7.7], "r²SCAN+rVV10": [2.08, 2.08, 0.1, 3.8, 6.3], "optB88-vdW": [2.05, 2.05, 0.4, 4.1, 6.6], "RPBE": [-0.29, 0.0, 13.0, 13.1, 13.1], "log10_prefactor": 22.1}], "SiH4*": [{"step": "SiH4* → SiH3* + H*", "values": "as above"}, {"step": "SiH4* → SiH4(g)", "rev-vdW-DF2": [1.21, 1.21, 3.8, 5.9, 7.4], "r²SCAN+rVV10": [1.31, 1.31, 2.8, 5.1, 6.7], "optB88-vdW": [1.14, 1.14, 4.6, 6.6, 8.0], "RPBE": [0.58, 0.58, 10.5, 11.5, 12.1], "log10_prefactor": 16.6}], "CH3*": [{"step": "CH3* → CH2* + H*", "rev-vdW-DF2": [-0.16, 0.82, 5.8, 7.1, 8.0], "r²SCAN+rVV10": [-0.17, 0.91, 4.8, 6.3, 7.3], "optB88-vdW": [-0.16, 0.85, 5.5, 6.8, 7.8], "RPBE": [-0.04, 0.89, 5.0, 6.4, 7.4], "bonds_at_the_saddle": "C–H 1.71 Å", "log10_prefactor": 14.3}, {"step": "CH3* → CH3(g)", "rev-vdW-DF2": [1.97, 1.97, -3.1, 0.3, 2.7], "r²SCAN+rVV10": [1.85, 1.85, -1.8, 1.4, 3.6], "optB88-vdW": [1.88, 1.88, -2.2, 1.1, 3.4], "RPBE": [1.33, 1.33, 3.6, 5.9, 7.5], "log10_prefactor": 17.6}], "(MeCp)*": [{"step": "(MeCp)* → cyclo[C(CH2)CHCHCHCH]* + H*", "values": "as above"}], "CH3O*": [{"step": "CH3O* → CH3* + O*", "rev-vdW-DF2": [-0.91, 1.31, -0.5, 1.8, 3.5], "r²SCAN+rVV10": [-1.04, 1.29, -0.2, 2.1, 3.7], "optB88-vdW": [-0.85, 1.32, -0.5, 1.8, 3.4], "RPBE": [-0.4, 1.66, -4.2, -1.2, 0.9], "bonds_at_the_saddle": "C–O 1.96 Å", "log10_prefactor": 13.4}, {"step": "CH3O* → HCHO* + H*", "values": "as above"}]}, "the_precursor_alone": {"about": "One dose and purge of the precursor on the clean face at 400 °C, in rev-vdW-DF2's simulation.", "gases_given_off_less_taken_up_per_nm2": {"H2(g)": 5.7, "Hf(CH3O)(MeCp)2(CH3)(g)": -1.1, "CO(g)": 0.28, "CH4(g)": 0.14, "cyclo[C(CH2)CHCHCHCH](g)": 0.015}, "left_on_each_nm2": {"Hf(cyclo[C(CH2)CHCHCHCH])*": 1.1, "CCHC*": 1.1, "O*": 0.79, "CHCHCCHC*": 0.5, "C2*": 0.43, "CCHCC*": 0.35}, "one_of_its_routes": "Hf(CH3O)(MeCp)2(CH3)(g) → Hf(cyclo[C(CH2)CHCHCHCH])* + CHCHCCHC* + 2/3 CCHC* + 31/6 H2(g) + 1/2 C2* + O*", "steps": [{"step": "Hf(CH3O)(MeCp)2(CH3)(g) → Hf(CH3O)(MeCp)2(CH3)*", "values": "as above"}, {"step": "Hf(CH3O)(MeCp)2(CH3)* → Hf(MeCp)2(CH3)* + CH3O*", "values": "as above"}, {"step": "Hf(MeCp)2(CH3)* → Hf(MeCp)(CH3)* + (MeCp)*", "rev-vdW-DF2": [-0.48, 0.35, 9.2, 9.8, 10.3], "r²SCAN+rVV10": [-0.41, 0.37, 9.0, 9.7, 10.2], "optB88-vdW": [-0.46, 0.31, 9.6, 10.2, 10.6], "RPBE": [-0.84, 0.3, 9.8, 10.3, 10.7], "bonds_at_the_saddle": "Hf–C 2.85 Å", "log10_prefactor": 12.9}, {"step": "(MeCp)* → cyclo[C(CH2)CHCHCHCH]* + H*", "values": "as above"}, {"step": "cyclo[C(CH2)CHCHCHCH]* → cyclo[C(CH)CHCHCHCH]* + H*", "rev-vdW-DF2": [0.43, 1.11, 2.5, 4.4, 5.6], "r²SCAN+rVV10": [0.44, 1.18, 1.8, 3.7, 5.1], "optB88-vdW": [0.49, 1.2, 1.6, 3.6, 5.0], "RPBE": [0.7, 1.33, 0.2, 2.4, 4.0], "bonds_at_the_saddle": "C–H 1.60 Å", "log10_prefactor": 14.1}, {"step": "cyclo[C(CH)CHCHCHCH]* → cyclo[C(C)CHCHCHCH]* + H*", "rev-vdW-DF2": [0.24, 0.8, 5.8, 7.0, 8.0], "r²SCAN+rVV10": [0.26, 0.87, 5.0, 6.4, 7.4], "optB88-vdW": [0.23, 0.83, 5.5, 6.8, 7.8], "RPBE": [0.3, 0.86, 5.2, 6.6, 7.6], "bonds_at_the_saddle": "C–H 1.67 Å", "log10_prefactor": 14.1}, {"step": "cyclo[C(C)CHCHCHCH]* → CHCHC(C)CHCH*", "rev-vdW-DF2": [0.5, 1.36, 0.1, 2.4, 4.0], "r²SCAN+rVV10": [0.45, 1.39, -0.2, 2.1, 3.8], "optB88-vdW": [0.57, 1.47, -1.0, 1.4, 3.2], "RPBE": [0.75, 1.65, -2.9, -0.1, 1.9], "bonds_at_the_saddle": "C–C 2.21 Å", "log10_prefactor": 14.3}, {"step": "CHCHC(C)CHCH* → CHCHCCHCH* + C*", "rev-vdW-DF2": [0.15, 0.8, 4.9, 6.3, 7.4], "r²SCAN+rVV10": [0.25, 0.93, 3.5, 5.2, 6.4], "optB88-vdW": [0.07, 0.76, 5.3, 6.7, 7.7], "RPBE": [0.37, 0.92, 3.6, 5.3, 6.5], "bonds_at_the_saddle": "C–C 1.84 Å", "log10_prefactor": 13.4}, {"step": "CHCHCCHCH* → CHCHCCHC* + H*", "rev-vdW-DF2": [0.15, 0.97, 3.9, 5.5, 6.7], "r²SCAN+rVV10": [0.18, 1.02, 3.4, 5.1, 6.3], "optB88-vdW": [0.18, 1.04, 3.3, 5.0, 6.2], "RPBE": [0.18, 1.05, 3.1, 4.8, 6.0], "bonds_at_the_saddle": "C–H 1.68 Å", "log10_prefactor": 14.1}, {"step": "2 C* → C2*", "times": "1/2", "rev-vdW-DF2": [-0.84, 0.83, 4.7, 6.2, 7.3], "r²SCAN+rVV10": [-1.08, 0.84, 4.5, 6.1, 7.2], "optB88-vdW": [-0.7, 0.85, 4.5, 6.1, 7.1], "RPBE": [-1.08, 0.67, 6.4, 7.6, 8.4], "bonds_at_the_saddle": "C–C 2.42 Å", "log10_prefactor": 13.5}, {"step": "Hf(MeCp)(CH3)* + CH3O* → Hf(CH3O)(MeCp)(CH3)*", "rev-vdW-DF2": [-0.6, 0.68, 4.4, 5.7, 6.5], "r²SCAN+rVV10": [-0.71, 0.7, 4.2, 5.4, 6.3], "optB88-vdW": [-0.64, 0.68, 4.4, 5.6, 6.5], "RPBE": [-0.25, 1.09, 0.1, 2.0, 3.4], "bonds_at_the_saddle": "Hf–O 3.09 Å", "log10_prefactor": 11.6}, {"step": "Hf(CH3O)(MeCp)(CH3)* → Hf(CH3O)(MeCp)* + CH3*", "values": "as above"}, {"step": "Hf(CH3O)(MeCp)* → Hf(MeCp)* + CH3O*", "values": "as above"}, {"step": "Hf(MeCp)* → Hf(cyclo[C(CH2)CHCHCHCH])* + H*", "values": "as above"}, {"step": "CH3O* → CH3* + O*", "values": "as above"}, {"step": "CH3* → CH2* + H*", "times": "2", "values": "as above"}, {"step": "CH2* → CH* + H*", "times": "2", "rev-vdW-DF2": [0.26, 0.97, 3.9, 5.5, 6.6], "r²SCAN+rVV10": [0.28, 1.06, 2.9, 4.7, 6.0], "optB88-vdW": [0.25, 1.0, 3.5, 5.2, 6.4], "RPBE": [0.31, 0.99, 3.6, 5.3, 6.5], "bonds_at_the_saddle": "C–H 1.73 Å", "log10_prefactor": 14.0}, {"step": "2 CH* → C2H2*", "times": "2/3", "rev-vdW-DF2": [-0.03, 1.25, -0.3, 2.0, 3.6], "r²SCAN+rVV10": [0.04, 1.36, -1.5, 1.1, 2.8], "optB88-vdW": [0.06, 1.3, -0.9, 1.5, 3.2], "RPBE": [0.01, 1.3, -0.9, 1.6, 3.3], "bonds_at_the_saddle": "C–C 2.31 Å", "log10_prefactor": 13.0}, {"step": "C2H2* → CHC* + H*", "times": "2/3", "rev-vdW-DF2": [0.55, 1.28, 1.8, 3.9, 5.4], "r²SCAN+rVV10": [0.55, 1.44, 0.1, 2.5, 4.2], "optB88-vdW": [0.54, 1.22, 2.5, 4.5, 5.9], "RPBE": [0.58, 1.33, 1.2, 3.4, 5.0], "bonds_at_the_saddle": "C–H 2.06 Å", "log10_prefactor": 15.2}, {"step": "CHC* + CH* → CHCHC*", "times": "2/3", "rev-vdW-DF2": [-0.7, 0.97, 2.8, 4.6, 5.9], "r²SCAN+rVV10": [-0.64, 1.12, 1.2, 3.3, 4.8], "optB88-vdW": [-0.69, 0.97, 2.8, 4.6, 5.9], "RPBE": [-0.67, 0.95, 3.0, 4.8, 6.1], "bonds_at_the_saddle": "C–C 2.09 Å", "log10_prefactor": 13.2}, {"step": "CHCHC* → CCHC* + H*", "times": "2/3", "rev-vdW-DF2": [0.61, 1.24, 1.4, 3.4, 4.9], "r²SCAN+rVV10": [0.67, 1.32, 0.6, 2.8, 4.4], "optB88-vdW": [0.61, 1.28, 0.9, 3.1, 4.6], "RPBE": [0.65, 1.25, 1.3, 3.4, 4.9], "bonds_at_the_saddle": "C–H 1.62 Å", "log10_prefactor": 14.4}, {"step": "2 H* → H2*", "times": "31/6", "values": "as above"}, {"step": "H2* → H2(g)", "times": "31/6", "values": "as above"}]}, "by_thermodynamics": {"about": "Each reactant's most favourable overall reaction by itself or with the film, whatever its rate, among the calculated solids and this network's gases, by rev-vdW-DF2's free energy at 300 °C.", "Hf(CH3O)(MeCp)2(CH3)": {"reaction": "27 HfSi(s) + Hf(CH3O)(MeCp)2(CH3)(g) → 27/2 HfSi2(s) + 1/2 HfO2(s) + 14 HfC(s) + 10 H2(g)", "electronic energy, and free energy at 200, 300 and 400 °C with each gas at 1 bar, in eV": {"rev-vdW-DF2": [-8.3, -15.6, -16.57, -17.59], "r²SCAN+rVV10": [-7.45, -14.75, -15.72, -16.74], "optB88-vdW": [-9.36, -16.67, -17.63, -18.65], "RPBE": [-2.41, -9.72, -10.68, -11.7]}, "agreement": "The functionals agree on the sign at 300 °C, where they differ by up to 6.95 eV, or 46% of its mean size."}, "SiH4": {"reaction": "HfSi(s) + SiH4(g) → HfSi2(s) + 2 H2(g)", "electronic energy, and free energy at 200, 300 and 400 °C with each gas at 1 bar, in eV": {"rev-vdW-DF2": [-0.3, -0.83, -0.92, -1.03], "r²SCAN+rVV10": [-0.18, -0.71, -0.81, -0.91], "optB88-vdW": [-0.16, -0.69, -0.79, -0.89], "RPBE": [-0.02, -0.55, -0.64, -0.74]}, "agreement": "The functionals agree on the sign at 300 °C, where they differ by up to 0.28 eV, or 35% of its mean size."}}, "decomposition_in_the_gas": {"method": "Single points in Gaussian bases in our DFT code, on PBE0-D3(BJ) structures, for the single steps that a search with the learned potential OrbMol-v2 found likeliest. Saddles have transition-state theory's rates, and bonds that break without one a ceiling, from rejoining at every collision. The rates are for 10 Pa of the vapour in 100 Pa of N2, and are forward ones alone, so less is lost where the products rejoin. Surfaces, chains and routes of several steps aren't counted, and can be far faster. Against 5 measured rates of silanes' and aluminium alkyls' eliminations at high pressure, the rates were off by a mean factor of 18.1 in ωB97M-V, 19.8 in PBE0-D3(BJ) and 86.0 in r²SCAN-D4. As free-energy barriers, in ωB97M-V, 8 differences between them of over 0.2 eV (0.68 on average) were 29% off, and 100% had the right sign. So ωB97M-V missed our pass mark (tenfold, with differences under 50% off and 85% right in sign). No transition metal's rate was checked, nor the slowing at low pressure. These rates aren't in the simulation.", "Hf(CH3O)(MeCp)2(CH3)": {"fastest_at_400_°C": "Hf(CH3O)(MeCp)2(CH3) → Hf(HCHO)(MeCp)2 + CH4", "log10 of the calculated channels' forward rate per second at 200, 300 and 400 °C": {"ωB97M-V": [-6.5, -3.2, -0.9], "PBE0-D3(BJ)": [-4.5, -1.6, 0.5], "r²SCAN-D4": [-4.0, -1.2, 0.8], "ωB97M(2)": [-5.5, -2.4, -0.2]}}, "SiH4": {"fastest_at_400_°C": "SiH4 → SiH2 + H2", "doubts": ["This molecule is one of the check's. At 837 °C and high pressure, ωB97M-V's rate for single molecules is 7.4 times too slow."], "log10 of the calculated channels' forward rate per second at 200, 300 and 400 °C": {"ωB97M-V": [-13.9, -9.4, -6.3], "PBE0-D3(BJ)": [-14.8, -10.2, -6.9], "r²SCAN-D4": [-15.2, -10.5, -7.2], "ωB97M(2)": [-14.9, -10.2, -7.0], "CCSD(T)": [-14.4, -9.8, -6.7]}}}}, "simulated_growth": {"about": "Simulated every 25 °C. Growth is the metal's atoms a nm² in the last cycle, and counts from 0.15. It's unlimited, as in chemical vapour deposition, if it's over 30 or if a dose of the precursor by itself still deposits over a quarter as much after 200 to 1,900 s of it, on the shared steps, which lack any traps or routes that this cycle's add. That deposit may then still be changing, by tenfold or more. What one reactant deposits otherwise is named at about that share, and etching is a net loss of the metal. Such rates assume an endless supply of gas. Self-limited growth needn't be saturated, since the cycle may clear the residues that stop a reactant by itself. A window is where growth is self-limited, the metal's share of the deposit is within 9 at.% of the film's, the precursor doesn't go on depositing with its residues, and no foreign solid is named. One is named only if it's favoured at the end of every dose (in unlimited growth, of the precursor's), among the elements and the incomplete set of compounds, nearly all binary, that were calculated. The face also has to hold over one atom a nm² of each of its foreign elements, even if only in whole ligands, so a solid may be favoured within a window too. Of several, the one that gains most for each of its atoms is named, though another may be more stable. All four functionals put every checked deposition from a halide, a carbonyl or RuO4 too far uphill, by about half of its enthalpy's mean size, so a lack of growth, or etching, may be false even where they agree.", "doubt": "The precursor's carbon has no sink in the model's main runs, so any that stays shuts the face, and limits the growth by assumption. A lack of deposition by the precursor alone, or a window's upper end, is therefore no sign that it's stable. In the other limit, if its carbon can also become graphite with no barrier, which may be too easy, the precursor alone first goes on depositing at 650 °C in rev-vdW-DF2. Only bare C atoms and chains become graphite, so any other fragments can jam the face, and delay that by over 100 K.", "rev-vdW-DF2": {"outcomes": {"50 to 650 °C": "no growth of HfSi, with solid SiC favoured"}, "°C": [100, 150, 200, 250, 300, 350, 400], "Hf in a cycle": [0, 0, 0, 0, 0, 0, 0], "Si in a cycle": [0, 0, 0, 0, 0, 0, 0], "Hf from the precursor alone, with no sink for its carbon": [0, 0, 0, 0, 0, 0, 0], "Hf from the precursor alone, if its residues can form solids, and its carbon graphite, with no barrier": [0, 0, 0, 0, 0, 0, 0], "still_changing_in_the_last_cycle": "625 °C", "C left in broken ligands by its first dose": [5.8, 6.2, 7.4, 7.6, 8.4, 13, 14], "at_400_°C_where_the_cycles_give_no_growth": {"left_on_each_nm2": {"Si*": 15, "C2*": 1.4, "Hf(cyclo[C(CH2)CHCHCHCH])*": 1.1, "O*": 0.8}, "most_limiting_step": "The face is still slowly filling with O, of which the doses remove less than they bring."}}, "r²SCAN+rVV10": {"outcomes": {"50 to 650 °C": "no growth of HfSi, with solid SiC favoured"}, "°C": [100, 150, 200, 250, 300, 350, 400], "Hf in a cycle": [0, 0, 0, 0, 0, 0, 0], "Si in a cycle": [0, 0, 0, 0, 0, 0, 0], "Hf from the precursor alone, with no sink for its carbon": [0, 0, 0, 0, 0, 0, 0], "Hf from the precursor alone, if its residues can form solids, and its carbon graphite, with no barrier": [0, 0, 0, 0, 0, 0, 0], "C left in broken ligands by its first dose": [4.0, 6.2, 6.4, 7.4, 7.5, 7.8, 11], "at_400_°C_where_the_cycles_give_no_growth": {"left_on_each_nm2": {"Si*": 15, "CCHC*": 1.2, "Hf(cyclo[C(CH2)CHCHCHCH])*": 1.1, "O*": 1.0}}}, "optB88-vdW": {"outcomes": {"50 to 650 °C": "no growth of HfSi, with solid SiC favoured"}, "°C": [100, 150, 200, 250, 300, 350, 400], "Hf in a cycle": [0, 0, 0, 0, 0, 0, 0], "Si in a cycle": [0, 0, 0, 0, 0, 0, 0], "Hf from the precursor alone, with no sink for its carbon": [0, 0, 0, 0, 0, 0, 0], "Hf from the precursor alone, if its residues can form solids, and its carbon graphite, with no barrier": [0, 0, 0, 0, 0, 0, 0], "C left in broken ligands by its first dose": [2.7, 4.1, 4.5, 5.8, 7.5, 12, 15], "at_400_°C_where_the_cycles_give_no_growth": {"left_on_each_nm2": {"Si*": 15, "C2*": 1.4, "Hf(cyclo[C(CH2)CHCHCHCH])*": 1.1, "O*": 1.1}, "most_limiting_step": "Hf(cyclo[C(CH2)CHCHCHCH])* → Hf* + cyclo[C(CH2)CHCHCHCH]*, in the dose and purge of SiH4. Its barrier on the bare face is 2.70 eV. Made ten times faster both ways, it raises the growth a few cycles later from 3e-06 to 2.9e-05, the most of 17 tried that pile up no residue. Over the last 20 of 200 more cycles the mean growth is 2.9e-05 with that haste, and 3e-06 without. It makes a bare adatom, which real growth may not need."}}, "RPBE": {"outcomes": {"50 to 650 °C": "no growth of HfSi"}, "°C": [100, 150, 200, 250, 300, 350, 400], "Hf in a cycle": [0, 0, 0, 0, 0, 0, 0], "Si in a cycle": [0, 0, 0, 0, 0, 0, 0], "Hf from the precursor alone, with no sink for its carbon": [0, 0, 0, 0, 0, 0, 0], "Hf from the precursor alone, if its residues can form solids, and its carbon graphite, with no barrier": [0, 0, 0, 0, 0, 0, 0], "C left in broken ligands by its first dose": [0, 0, 0, 0, 0, 0, 0], "at_400_°C_where_the_cycles_give_no_growth": {"left_on_each_nm2": {"Si*": 15}}}, "rev-vdW-DF2, if every adsorbate crowds every other": {"50 to 100 °C": "no growth of HfSi", "125 to 350 °C": "no growth of HfSi, with solid SiC favoured", "375 °C": "no growth of HfSi, with solid C favoured", "400 °C": "no growth of HfSi, with solid SiC favoured", "425 to 450 °C": "no growth of HfSi, with solid C favoured", "475 to 550 °C": "no growth of HfSi, with solid SiC favoured", "575 to 650 °C": "no growth of HfSi"}}, "one_simulated_cycle": {"about": "Cycle 100 of rev-vdW-DF2's simulation at 400 °C, on each nm². Only the largest amounts are given.", "doses": [{"dose": "Hf(CH3O)(MeCp)2(CH3)", "gases_given_off_less_taken_up": {}, "left_after_its_purge": {"Si*": 15, "C2*": 1.4, "Hf(cyclo[C(CH2)CHCHCHCH])*": 1.1, "O*": 0.8, "CCHC*": 0.79, "CCHCC*": 0.66}, "change_in_solids": {}}, {"dose": "SiH4", "gases_given_off_less_taken_up": {}, "left_after_its_purge": {"Si*": 15, "C2*": 1.4, "Hf(cyclo[C(CH2)CHCHCHCH])*": 1.1, "O*": 0.8, "CCHC*": 0.79, "CCHCC*": 0.66}, "change_in_solids": {}}]}, "simulated_window_up_to_400_°C": {"rev-vdW-DF2": "none", "r²SCAN+rVV10": "none", "optB88-vdW": "none", "RPBE": "none", "agreement": "No functional has one.", "rev-vdW-DF2, if every adsorbate crowds every other": "none"}}